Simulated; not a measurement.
{"formula": "Na2PuO4", "space_group": "Pbam", "property": "orbital make-up of the electronic states", "method": {"name": "r²SCAN+U (U = 1 eV on Pu), with Löwdin's projections of the states", "program": "dft", "known_error": "We haven't tested it with a U on an f shell, and without a U another choice of orbitals often changes a share by 10 to 60% of itself, and typically moves a centre by 0.1 eV, or by 0.3 for an early metal's d and 0.7 for a metal's p."}, "notes": ["The DFT code projects the states on free atoms' orbitals, made orthogonal by Löwdin's method, and our own script averages over energy, so counts and shares are approximate.", "A shell's centre is the mean energy of the middle 80% of its filled states, over all its element's atoms, and its marks are the means around their 10% and 90% points. Its count includes its share of the bonds, so a formally empty shell has one too.", "What a shell has below the lowest energy that is counted, as in the 2s bands of N, O and F, is left out, so its count can be short.", "Energies are from the valence-band top, and states are counted down to −12 eV. A shell may have gaps between its marks, so its centre is a mean and needn't be a level. Weight in a distant band can pull a mark far out, and the centre too.", "The U lowers the filled states of the shell that it acts on and raises the empty ones, so these figures depend on its size.", "In reality the 5f states of Pu are much changed by spin–orbit coupling and by correlation, which are left out, so their figures are only a rough guide.", "The shares of the highest filled and the lowest empty state are means over any states that are degenerate with them. Those within 0.3 eV can differ, since a flatter band nearby can outweigh that state.", "The rest of the states lies in shells that aren't named, such as most elements' outer s, or in no orbital, as between the atoms. Most metals' empty p shells aren't projected on, so their neighbours' counts and shares take in part of that weight.", "The d shell of Pu is wide enough to take in part of the neighbours' states, so its weight in the filled states can be too high.", "The remaining notes are on the crystal's structure and ground state.", "r²SCAN+U can choose the wrong magnetic order, or give one to a crystal that really has none."], "caution": "The crystal's structure or ground state is in some doubt; see the notes after the results.", "structure": {"cell": {"a": 5.729, "b": 9.506, "c": 3.465}, "sites": [["Na", "4g", 0.0641, 0.3203, 0], ["Pu", "2b", 0, 0, 0.5], ["O", "4g", 0.2165, 0.0526, 0], ["O", "4h", 0.1357, 0.8208, 0.5]], "relaxed_in": "r²SCAN+U (U = 1 eV on Pu)", "starting_structure": "a guess, made by putting other elements into another crystal's structure, and relaxing or resizing it with learned potentials"}, "values": {"filled_shells": {"Pu 6d": {"electrons_per_atom": 1.6, "centre_eV": -3.69, "lower_mark_eV": -4.6, "upper_mark_eV": -2.1}, "Pu 5f": {"electrons_per_atom": 4.7, "centre_eV": -1.99, "lower_mark_eV": -3.4, "upper_mark_eV": -0.4}, "O 2p": {"electrons_per_atom": 4.6, "centre_eV": -2.62, "lower_mark_eV": -4.2, "upper_mark_eV": -1.0}}, "shares_within_0.3_eV_of_the_valence_band_top_percent": {"Pu 5f": 61, "O 2p": 35, "Pu 6d": 1, "the rest": 3}, "shares_within_0.3_eV_of_the_conduction_band_bottom_percent": {"Pu 5f": 79, "O 2p": 18, "Pu 6d": 1, "the rest": 3}, "shares_of_the_highest_filled_state_percent": {"Pu 5f": 54, "O 2p": 42, "Pu 6d": 1, "the rest": 3}, "shares_of_the_lowest_empty_state_percent": {"Pu 5f": 83, "O 2p": 13, "Pu 6d": 1, "the rest": 3}, "other_spins_edge_below_the_valence_band_top_eV": 0.39, "other_spins_edge_above_the_conduction_band_bottom_eV": 0.8, "top_and_bottom_have_opposite_spins": false}, "ground_state": {"method": "r²SCAN+U", "program": "dft", "energy_above_hull_meV_per_atom": 0, "magnetic_order": "ferromagnetic", "kind_of_order_is_decided_in_this_method": false}, "notes_on_the_results": {"notes": ["The remaining notes are on the crystal's structure and ground state.", "The ground state's moments on plutonium are the spins alone, without the orbital moments that spin–orbit coupling brings. The real moments on plutonium, and their order, may be quite different, or they may vanish.", "The magnetic order is undecided, since the lowest states are too close to rank with confidence.", "The electrons with a U may settle in several states, and this is the lowest that a search found in this cell."]}, "run_times": {"this_property": ["r²SCAN+U single point with density of states (14 atoms, 105 k-points, 960-point k-mesh for the density of states, spin-polarised): 56 s on 16 vCPUs (Intel Xeon)."]}}